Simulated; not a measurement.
{"formula": "Ti2Ni3Zn", "space_group": "P4/mmm", "property": "relaxed structure and formation energy", "method": {"name": "r²SCAN", "program": "dft", "known_error": "On magnetic metals in our tests, it missed measured formation enthalpies by 0.08 eV per atom and volumes by 2% on average. Its competing phases and elements may have used any of our builds. Put on one zero, their energies agreed within 0.13 meV per atom in nine of ten, but about one magnetic run in fifty ended in another state."}, "notes": ["A learned potential took the relaxation's first steps, and DFT finished it. No distortion of lower symmetry was looked for, except any that an order of spins or orbitals brings, so the crystal may be unstable against one.", "The hull is built from a list of measured and predicted phases of these elements, in the same method. Most of those were relaxed by a learned potential and then loosely by DFT, which in a few left the potential's cell as it was.", "In our tests the cohesive energies of 22 transition metals missed by 0.4 eV per atom on average, and a compound carries its elements' errors in proportion.", "The states at the Fermi level are averaged over about 0.1 eV.", "A label such as Ni1 counts that element's sites, in the structure's order.", "The formation energy is relative to ω-Ti (lower in r²SCAN than its usual form), ferromagnetic fcc Ni and hcp Zn."], "caution": "Some of these results are doubtful; see the notes after them.", "values": {"formation_energy_eV_per_atom": -0.344, "energy_above_hull_meV_per_atom": 70, "cohesive_energy_eV_per_atom": 4.48, "band_gap_eV": 0.0, "states_at_fermi_level_per_eV_per_atom": 0.87, "unenhanced_sommerfeld_coefficient_mJ_per_K2_per_mol_of_atoms": 2.04, "density_g_per_cm3": 7.28, "volume_Å3_per_atom": 12.82, "magnetic_order": "antiferromagnetic", "kind_of_order_is_decided_in_this_method": false, "net_moment_μB_per_formula_unit": 0.0, "dimensions_of_bonding": 3, "is_polar": false, "nearest_neighbours_Å": {"Ti–Ni": 2.53, "Ni–Zn": 2.54}, "neighbours": {"Ti": "8 Ni (4 at 2.53 and 4 at 2.59 Å), 1 Zn at 2.80 Å and 5 Ti (4 at 2.99 and 1 at 3.01 Å)", "Ni1": "8 Ti at 2.59 Å and 6 Ni (2 at 2.90 and 4 at 2.99 Å)", "Ni2": "4 Ti at 2.53 Å, 4 Zn at 2.54 Å and 2 Ni at 2.81 and 2.90 Å", "Zn": "8 Ni at 2.54 Å, 2 Ti at 2.80 Å and 4 Zn at 2.99 Å"}, "lowest_mixture_of_other_formulas": [{"formula": "TiNiZn", "space_group": "Cmcm", "share_of_atoms": 0.5, "formation_energy_eV_per_atom": -0.384, "structure_is_from": "Alexandria"}, {"formula": "TiNi3", "space_group": "P6_3/mmc", "share_of_atoms": 0.333, "formation_energy_eV_per_atom": -0.465, "structure_is_from": "the Materials Project"}, {"formula": "TiNi", "space_group": "Cmcm", "share_of_atoms": 0.167, "formation_energy_eV_per_atom": -0.4, "structure_is_from": "the Materials Project"}], "energy_above_that_mixture_meV_per_atom": 70}, "structure": {"cell": {"a": 2.989, "c": 8.606}, "sites": [["Ti", "2g", 0, 0, 0.1748], ["Ni", "1c", 0.5, 0.5, 0], ["Ni", "2h", 0.5, 0.5, 0.3367], ["Zn", "1b", 0, 0, 0.5]], "relaxed_in": "r²SCAN", "before_relaxation": {"source": "a calculated one from the Alexandria database", "space_group": "P4/mmm", "cell": {"a": 2.997, "c": 8.792}, "sites": [["Ti", "2g", 0, 0, 0.1747], ["Ni", "1c", 0.5, 0.5, 0], ["Ni", "2h", 0.5, 0.5, 0.3364], ["Zn", "1b", 0, 0, 0.5]]}}, "notes_on_the_results": {"notes": ["Another structure of this formula, one from Alexandria in space group P-3m1, lies 42 meV per atom below the crystal. That structure has a formation energy of −0.386 eV per atom and 12.7 Å³ per atom, and is listed with 12 atoms in its primitive cell. On its own mesh of k-points, that structure's gap is zero in r²SCAN.", "The magnetic order is undecided, since the lowest states are too close to rank with confidence. Only some starts reach its moments, and DFT often gives such a metal moments that the real one lacks, so this one's may not be real."]}, "run_times": {"relaxation_and_ground_state": ["The learned potential PET-OMat, first guess at the structure, which DFT may not use (6 atoms): 8 s on 4 vCPUs (AMD EPYC).", "r²SCAN single point, 20 runs: from 4 s (6 atoms, 400 k-points, light settings) to 37 s (12 atoms, 200 k-points, spin-polarised, light settings) on 4 vCPUs, summing to 4.8 min.", "r²SCAN single point, 2 runs (12 atoms, 576 k-points, spin-polarised): 18 to 72 s each on 16 vCPUs.", "r²SCAN relaxation, 8 runs: from 9 s (6 atoms, 486 k-points, spin-polarised, 6 steps) to 2.7 min (12 atoms, 576 k-points, spin-polarised, 9 steps) on 16 vCPUs, summing to 4.0 min.", "r²SCAN single point with band energies (12 atoms, 576 k-points, bands at 148 k-points, spin-polarised): 27 s on 16 vCPUs (AMD EPYC).", "Together these used 1.9 vCPU-hours."]}}